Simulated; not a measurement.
{"material": "amorphous Hf₀.₈Al₀.₂O₁.₉ on GaSb", "family": "amorphous insulators on silicon, germanium and other cubic channels", "design": {"channel": "GaSb", "host": "Hf", "guest": "Al", "share": 0.2, "nitrogen": 0}, "what": "one cell of amorphous Hf₀.₈Al₀.₂O₁.₉", "formula": "Al8Hf32O76", "method": "Quenched from the melt with the learned potential PET-MAD, which also gave the vibrations, and relaxed with its cell in r²SCAN (our DFT code). The gap with vibrations is from one snapshot, so its difference from the gap at rest is noisy. A gap is at Γ. It passes over one filled level for every 20 anions, and up to as many empty ones that are spread over fewer than ten atoms. The optical permittivity is from r²SCAN in VASP.", "check_against_measurements": {"summary": "This method failed its check, against internal photoemission from one group on 12 channels and photoemission from seven groups on silicon. Between channels, a change in the insulator's conduction edge over the channel's valence edge was 0.68 eV off (root mean square), where 0.5 was allowed and predicting no change gives 0.70. A change of insulator was 0.69 eV off for electrons, against 0.64, and 0.87 for holes, against 0.92. Without silica, both were about twice as far off as predicting no change. Against internal photoemission, the conduction edges of insulators other than silica lay 0.5 eV too low on silicon, on average, and 0.5 eV too high on germanium. Barriers for holes were 0.7 eV too high on average, and Al₂O₃'s and HfO₂'s on silicon 0.9 to 2.3 eV too high. Nine of the alloy channels weren't compared, SiGe among them. The channel's gap, which the barrier for electrons subtracts, is unchecked, as are the density, the permittivity and the bonds.", "properties": {}}, "caveats": ["By our own rule, a cell is partly crystallised if its cations' strongest Bragg peak is over half a perfect crystal's. Glassy ones have 0.15 to 0.4 of it, and some lie between.", "The hybrid's gaps of these glasses can miss those of real films by about 2 eV either way. Silica's is 9.9 eV against a measured 8.9 (Afanas'ev and Stesmans, 2000)."], "quench_ps": 13.8, "partly_crystallised": false, "density_g_cm3": 7.901, "optical_permittivity_zz": 3.851, "gap_ev": {"r2scan": 4.499, "hse06": 5.578, "dielectric_dependent_pbe0": 6.429, "dielectric_dependent_pbe0_with_vibrations": 6.259}, "cations": {"Al": {"anions_around": 4.5, "median_bond_angstrom": 1.789}, "Hf": {"anions_around": 6.281, "median_bond_angstrom": 2.099}}, "largest_force_left_ev_angstrom": 0.024, "structure_from_learned_potential": {"lattice_angstrom": [[11.47, 0.0, 0.0], [0.0, 11.47, 0.0], [0.0, 0.0, 11.47]], "sites_fractional": [["O", 0.2892, 0.624, 0.2348], ["O", 0.5153, 0.3453, 0.5425], ["O", 0.3064, 0.5273, 0.4312], ["O", 0.6963, 0.218, 0.5974], ["Hf", 0.4839, 0.9144, 0.4589], ["O", 0.2959, 0.237, 0.6405], ["O", 0.2315, 0.4608, 0.6869], ["Hf", 0.0032, 0.4035, 0.1648], ["Hf", 0.2566, 0.707, 0.3943], ["Hf", 0.1394, 0.6131, 0.6996], ["O", 0.7586, 0.145, 0.363], ["Al", 0.1085, 0.8515, 0.0215], ["Hf", 0.1255, 0.2603, 0.3577], ["O", 0.1311, 0.851, 0.424], ["Hf", 0.0156, 0.9742, 0.5094], ["O", 0.1247, 0.6473, 0.5233], ["Hf", 0.6658, 0.753, 0.3009], ["Hf", 0.8447, 0.0196, 0.9943], ["Hf", 0.6102, 0.3414, 0.7023], ["Hf", 0.7146, 0.7005, 0.8864], ["O", 0.9945, 0.6977, 0.2938], ["O", 0.3523, 0.3878, 0.1053], ["O", 0.0365, 0.1404, 0.982], ["O", 0.2487, 0.7439, 0.7351], ["Hf", 0.9663, 0.7073, 0.4623], ["Hf", 0.2812, 0.071, 0.5852], ["O", 0.3185, 0.2859, 0.3564], ["O", 0.859, 0.3127, 0.1051], ["O", 0.5306, 0.7148, 0.2061], ["O", 0.8595, 0.0311, 0.5702], ["O", 0.7827, 0.5356, 0.8727], ["Al", 0.0579, 0.2891, 0.9372], ["O", 0.7228, 0.3485, 0.3146], ["O", 0.5093, 0.1332, 0.4092], ["O", 0.9524, 0.3947, 0.9062], ["O", 0.2811, 0.1179, 0.0015], ["Hf", 0.7756, 0.3557, 0.9401], ["Hf", 0.9085, 0.731, 0.1474], ["O", 0.4119, 0.7505, 0.464], ["O", 0.2837, 0.0439, 0.7727], ["O", 0.4954, 0.2052, 0.1704], ["O", 0.7478, 0.7334, 0.7218], ["O", 0.9718, 0.9925, 0.3394], ["O", 0.6888, 0.0028, 0.7056], ["O", 0.3768, 0.3642, 0.8868], ["Hf", 0.5632, 0.6337, 0.5579], ["O", 0.6045, 0.3567, 0.8789], ["O", 0.955, 0.8994, 0.0535], ["O", 0.9888, 0.1931, 0.6943], ["O", 0.3655, 0.606, 0.0167], ["O", 0.145, 0.1044, 0.4522], ["O", 0.6505, 0.4129, 0.0829], ["Hf", 0.9776, 0.5866, 0.9337], ["Hf", 0.079, 0.0652, 0.8028], ["O", 0.7884, 0.1806, 0.9003], ["O", 0.4964, 0.439, 0.2821], ["Hf", 0.1089, 0.327, 0.6661], ["O", 0.7079, 0.9252, 0.9527], ["O", 0.4483, 0.9955, 0.6116], ["O", 0.7873, 0.343, 0.743], ["O", 0.1438, 0.5518, 0.8765], ["Al", 0.5402, 0.0305, 0.7299], ["Hf", 0.8181, 0.145, 0.7179], ["O", 0.1279, 0.0001, 0.6442], ["Al", 0.5593, 0.8928, 0.9628], ["O", 0.1438, 0.4176, 0.2696], ["O", 0.4689, 0.9328, 0.0773], ["O", 0.8162, 0.0912, 0.1591], ["O", 0.3239, 0.9841, 0.4372], ["O", 0.1397, 0.1544, 0.2201], ["O", 0.2753, 0.8167, 0.9957], ["O", 0.1607, 0.247, 0.8287], ["O", 0.5073, 0.1828, 0.7436], ["O", 0.9576, 0.2897, 0.3024], ["Hf", 0.6528, 0.4885, 0.2441], ["Hf", 0.3447, 0.4115, 0.554], ["Hf", 0.8419, 0.5278, 0.6881], ["Hf", 0.8024, 0.9837, 0.3092], ["O", 0.1507, 0.9534, 0.1303], ["O", 0.9348, 0.545, 0.1063], ["Al", 0.1517, 0.0981, 0.0812], ["Hf", 0.3538, 0.1945, 0.8423], ["O", 0.4824, 0.1622, 0.9639], ["Al", 0.4133, 0.1776, 0.2989], ["O", 0.913, 0.0157, 0.8172], ["Hf", 0.2986, 0.8706, 0.8366], ["O", 0.6267, 0.6044, 0.4013], ["O", 0.3434, 0.0622, 0.2291], ["O", 0.9966, 0.4508, 0.6612], ["Al", 0.822, 0.2331, 0.2406], ["Hf", 0.38, 0.7456, 0.1267], ["O", 0.5631, 0.7396, 0.9516], ["Hf", 0.3241, 0.4542, 0.2687], ["O", 0.9524, 0.8286, 0.5932], ["O", 0.1269, 0.9172, 0.8803], ["O", 0.8577, 0.5962, 0.5303], ["O", 0.0645, 0.7061, 0.0406], ["O", 0.6043, 0.8112, 0.5597], ["O", 0.8044, 0.8265, 0.4293], ["O", 0.6156, 0.9235, 0.3449], ["Hf", 0.2738, 0.4776, 0.9696], ["O", 0.4776, 0.9334, 0.8354], ["O", 0.1287, 0.3722, 0.0434], ["O", 0.8535, 0.7166, 0.9761], ["Hf", 0.7722, 0.8696, 0.6085], ["Hf", 0.5026, 0.3241, 0.0345], ["Al", 0.4163, 0.0787, 0.0887], ["O", 0.6606, 0.5121, 0.6506], ["O", 0.7806, 0.8488, 0.1974], ["O", 0.4322, 0.5471, 0.6207], ["Hf", 0.6329, 0.2453, 0.4394], ["O", 0.1548, 0.3462, 0.5054], ["O", 0.9711, 0.6412, 0.7633], ["O", 0.294, 0.8307, 0.2646], ["O", 0.7602, 0.6294, 0.2136], ["Hf", 0.1973, 0.9781, 0.3006]]}, "structure_after_r2scan": {"lattice_angstrom": [[11.408, -0.315, 0.511], [-0.315, 11.313, 0.12], [0.511, 0.12, 11.667]], "sites_fractional": [["O", 0.2524, 0.6544, 0.2618], ["O", 0.5414, 0.3489, 0.5468], ["O", 0.3118, 0.5349, 0.4236], ["O", 0.7043, 0.2148, 0.6107], ["Hf", 0.5101, 0.8827, 0.4928], ["O", 0.3001, 0.2628, 0.587], ["O", 0.2452, 0.4625, 0.6555], ["Hf", 0.9904, 0.3806, 0.1434], ["Hf", 0.2738, 0.7355, 0.4105], ["Hf", 0.1497, 0.6048, 0.6955], ["O", 0.7447, 0.1188, 0.38], ["Al", 0.1018, 0.8494, 0.0117], ["Hf", 0.1115, 0.2602, 0.3396], ["O", 0.1189, 0.86, 0.4184], ["Hf", 0.0324, 0.0031, 0.5121], ["O", 0.13, 0.6628, 0.5283], ["Hf", 0.6182, 0.7406, 0.2812], ["Hf", 0.837, 0.0111, 0.0025], ["Hf", 0.6224, 0.3395, 0.7083], ["Hf", 0.713, 0.6973, 0.9027], ["O", 0.9617, 0.7108, 0.3065], ["O", 0.34, 0.372, 0.1045], ["O", 0.0288, 0.1301, 0.971], ["O", 0.2667, 0.7397, 0.7232], ["Hf", 0.9755, 0.7307, 0.4708], ["Hf", 0.3163, 0.0861, 0.5515], ["O", 0.2933, 0.3094, 0.3324], ["O", 0.8279, 0.3024, 0.1151], ["O", 0.5067, 0.7295, 0.1699], ["O", 0.8866, 0.0592, 0.5963], ["O", 0.7932, 0.5312, 0.8793], ["Al", 0.0508, 0.2795, 0.9032], ["O", 0.687, 0.3148, 0.3259], ["O", 0.4487, 0.1553, 0.4144], ["O", 0.9518, 0.394, 0.9307], ["O", 0.2738, 0.1028, 0.9895], ["Hf", 0.7699, 0.3503, 0.9522], ["Hf", 0.893, 0.7167, 0.155], ["O", 0.4569, 0.7403, 0.4098], ["O", 0.3063, 0.0433, 0.7412], ["O", 0.4994, 0.2109, 0.1667], ["O", 0.7662, 0.7434, 0.7461], ["O", 0.9844, 0.0207, 0.3484], ["O", 0.6969, 0.0097, 0.7292], ["O", 0.3815, 0.3674, 0.8829], ["Hf", 0.64, 0.6267, 0.5609], ["O", 0.6105, 0.3527, 0.8817], ["O", 0.9487, 0.8966, 0.0499], ["O", 0.9915, 0.2232, 0.7632], ["O", 0.3199, 0.5858, 0.0738], ["O", 0.1955, 0.0921, 0.4211], ["O", 0.6458, 0.4145, 0.0796], ["Hf", 0.9785, 0.5862, 0.9399], ["Hf", 0.0764, 0.0572, 0.7986], ["O", 0.7829, 0.1716, 0.9158], ["O", 0.4834, 0.4699, 0.2605], ["Hf", 0.1263, 0.3094, 0.6455], ["O", 0.7029, 0.8997, 0.964], ["O", 0.5172, 0.044, 0.5769], ["O", 0.7997, 0.3406, 0.7509], ["O", 0.1525, 0.5454, 0.8742], ["Al", 0.5504, 0.0435, 0.723], ["Hf", 0.8225, 0.1556, 0.7343], ["O", 0.1331, 0.0768, 0.6318], ["Al", 0.5493, 0.8825, 0.9494], ["O", 0.1262, 0.4197, 0.2484], ["O", 0.4543, 0.9325, 0.0623], ["O", 0.8125, 0.076, 0.1698], ["O", 0.3331, 0.9094, 0.5113], ["O", 0.1221, 0.1563, 0.2034], ["O", 0.2709, 0.8095, 0.9801], ["O", 0.1833, 0.2413, 0.8138], ["O", 0.5062, 0.1895, 0.7454], ["O", 0.939, 0.2822, 0.2897], ["Hf", 0.6491, 0.4667, 0.2457], ["Hf", 0.3821, 0.4393, 0.5382], ["Hf", 0.864, 0.5217, 0.7036], ["Hf", 0.8116, 0.9681, 0.3233], ["O", 0.1426, 0.9488, 0.1187], ["O", 0.9291, 0.5335, 0.118], ["Al", 0.1366, 0.0994, 0.0688], ["Hf", 0.3525, 0.1908, 0.8459], ["O", 0.477, 0.1658, 0.9634], ["Al", 0.3917, 0.2004, 0.2855], ["O", 0.9076, 0.0051, 0.8183], ["Hf", 0.303, 0.8701, 0.8202], ["O", 0.6477, 0.5965, 0.394], ["O", 0.327, 0.0783, 0.2187], ["O", 0.022, 0.4514, 0.6639], ["Al", 0.7994, 0.2172, 0.251], ["Hf", 0.3491, 0.76, 0.1277], ["O", 0.545, 0.7288, 0.9298], ["Hf", 0.3052, 0.4837, 0.2484], ["O", 0.9771, 0.8542, 0.611], ["O", 0.1291, 0.9101, 0.8674], ["O", 0.8508, 0.6162, 0.5542], ["O", 0.0593, 0.7023, 0.0446], ["O", 0.6233, 0.8037, 0.5891], ["O", 0.8314, 0.8562, 0.4661], ["O", 0.6235, 0.9098, 0.3592], ["Hf", 0.2647, 0.4619, 0.9722], ["O", 0.4808, 0.9342, 0.823], ["O", 0.1276, 0.3422, 0.0219], ["O", 0.8535, 0.7084, 0.9848], ["Hf", 0.7988, 0.8864, 0.6416], ["Hf", 0.4964, 0.3281, 0.0331], ["Al", 0.4096, 0.0779, 0.0829], ["O", 0.6813, 0.5092, 0.6786], ["O", 0.7746, 0.835, 0.2182], ["O", 0.4775, 0.5686, 0.6005], ["Hf", 0.6127, 0.2054, 0.4668], ["O", 0.0586, 0.2649, 0.5052], ["O", 0.9857, 0.6408, 0.7701], ["O", 0.3007, 0.8581, 0.2707], ["O", 0.7258, 0.6238, 0.1863], ["Hf", 0.1774, 0.9801, 0.282]]}, "run_times": ["r²SCAN and HSE06 on the channel's crystal in our DFT code (8 atoms): 64 s on 16 vCPUs (AMD EPYC).", "melt, quench and vibrations of the glass with PET-MAD, 6 runs (116 atoms): 1,861 to 2,797 s each on 4 vCPUs (AMD EPYC).", "r²SCAN relaxation of the glass in our DFT code, 6 runs (116 atoms): 190 to 754 s each on 16 vCPUs (AMD EPYC, Intel Xeon).", "levels of the glass in our DFT code, once with HSE06 and twice with dielectric-dependent PBE0, 6 runs (116 atoms): 586 to 992 s each on 16 vCPUs (AMD EPYC, Intel Xeon).", "melt and quench of the insulator on the channel with PET-MAD, 10 runs (245 atoms): 1,078 to 1,524 s each on 16 vCPUs (AMD EPYC).", "r²SCAN relaxation of the stack in our DFT code, 10 runs (245 atoms): 314 to 802 s each on 16 vCPUs (AMD EPYC, Intel Xeon)."]}